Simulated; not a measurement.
{"formula": "CuP3O9", "space_group": "Cc", "property": "dielectric response", "method": {"name": "r²SCAN finite displacements for the vibrations and the Born charges, by forces and Berry phases, and HSE06 perturbation theory for the electronic permittivity, at 0 K, in its magnetic order", "program": "dft", "known_error": "In our tests of this method on magnetic insulators in which HSE06 gave a value, most of them with a U, the electronic permittivity was typically 5% from the measured one (12 crystals, whose mean errors reached 10%), and the static one typically 7% (15, many measured at room temperature, whose mean errors reached 21%)."}, "notes": ["Perturbation theory here doesn't take r²SCAN with spin, so the electronic permittivity is HSE06's, on the same structure.", "The indices and the reflectance, at normal incidence, hold well below the gap and above the vibrations, and the polarisability is by Clausius and Mossotti's relation. A single permittivity is a mean over directions, and the single index and the reflectance follow from the mean electronic permittivity. The principal indices are listed lowest first, and the birefringence is their spread.", "Tensors have x along a and y in the plane of a and b, and a Born tensor is that of the atom at its site's listed position, with a row for each direction of the field. An element's sites are numbered in the structure's order.", "The listed frequencies are harmonic, at Γ and transverse, with each degenerate set given once. Stability away from Γ wasn't calculated.", "The static permittivity is for a cell that keeps its shape, so it leaves out any part from a piezoelectric strain.", "The remaining notes are on the crystal's structure and ground state.", "r²SCAN can choose the wrong magnetic order, or give one to a crystal that really has none."], "caution": "Some of these results are doubtful; see the notes after them.", "structure": {"cell": {"a": 12.91, "b": 6.388, "c": 9.269, "beta": 126.81}, "sites": [["Cu", "4a", 0, 0.2398, 0], ["P", "4a", 0.1345, 0.1022, 0.8203], ["P", "4a", 0.2435, 0.4534, 0.7368], ["P", "4a", 0.3646, 0.086, 0.6791], ["O", "4a", 0.0211, 0.1115, 0.8257], ["O", "4a", 0.1211, 0.038, 0.1813], ["O", "4a", 0.1546, 0.4017, 0.0852], ["O", "4a", 0.1629, 0.3303, 0.7866], ["O", "4a", 0.2659, 0.0539, 0.01], ["O", "4a", 0.2802, 0.2855, 0.6477], ["O", "4a", 0.3584, 0.4602, 0.4103], ["O", "4a", 0.3975, 0.0235, 0.3444], ["O", "4a", 0.4754, 0.1461, 0.6769]], "relaxed_in": "r²SCAN", "starting_structure": "a calculated one from the Alexandria database"}, "values": {"static_permittivity": 7.51, "electronic_permittivity": 3.74, "ionic_permittivity": 3.77, "refractive_index": 1.93, "principal_refractive_indices": [1.866, 1.903, 2.03], "birefringence": 0.164, "reflectance_below_the_gap": 0.101, "electronic_polarisability_Å3_per_formula_unit": 17.4, "static_permittivity_tensor": [[8.09, 0, -0.67], [0, 7.44, 0], [-0.67, 0, 7.0]], "electronic_permittivity_tensor": [[3.92, 0, -0.3], [0, 3.62, 0], [-0.3, 0, 3.69]], "born_charges_e": [{"site": "Cu", "mean": 3.01, "tensor": [[2.95, 0.54, -0.19], [0.08, 2.92, -0.41], [-0.03, -0.51, 3.16]]}, {"site": "P1", "mean": 4.68, "tensor": [[5.46, 1.28, 0.83], [-1.75, 4.47, -0.09], [-2.05, 0.43, 4.11]]}, {"site": "P2", "mean": 4.69, "tensor": [[4.2, -0.86, 1.83], [0.31, 5.32, 0.48], [0.23, -0.47, 4.55]]}, {"site": "P3", "mean": 4.57, "tensor": [[5.4, -0.02, 1.4], [1.15, 4.16, -0.52], [-1.93, 0.33, 4.15]]}, {"site": "O1", "mean": -1.67, "tensor": [[-2.98, 0.05, 0.22], [0.96, -0.99, -0.09], [1.25, -0.18, -1.04]]}, {"site": "O2", "mean": -1.88, "tensor": [[-1.49, 0.18, -0.09], [-0.89, -2.03, 1.35], [1.06, 1.33, -2.13]]}, {"site": "O3", "mean": -1.75, "tensor": [[-1.42, -1.1, -1.3], [-0.46, -1.9, -1.05], [-0.52, -0.87, -1.91]]}, {"site": "O4", "mean": -2.19, "tensor": [[-2.4, -1.56, 0.16], [-1.32, -3.01, 0.29], [0.4, 0.27, -1.17]]}, {"site": "O5", "mean": -2.05, "tensor": [[-1.72, 0.55, -1.34], [0.66, -1.51, 1.08], [-0.42, 0.81, -2.93]]}, {"site": "O6", "mean": -2.22, "tensor": [[-2.36, 1.7, 0.1], [1.34, -3.04, -0.21], [0.47, -0.22, -1.25]]}, {"site": "O7", "mean": -1.67, "tensor": [[-1.35, 0.53, -1.49], [0.51, -1.55, 1.12], [-0.52, 0.42, -2.12]]}, {"site": "O8", "mean": -1.85, "tensor": [[-1.38, 0.09, -0.12], [0.76, -1.73, -1.49], [0.89, -1.07, -2.43]]}, {"site": "O9", "mean": -1.67, "tensor": [[-2.91, -0.43, 0], [-0.94, -1.11, 0.03], [1.18, 0.2, -0.97]]}], "infrared_active_frequencies_cm-1": [80, 102, 114, 117, 122, 140, 146, 154, 167, 183, 202, 206, 210, 221, 228, 232, 238, 241, 265, 277, 281, 292, 296, 301, 313, 316, 323, 348, 353, 357, 371, 389, 397, 399, 404, 411, 432, 433, 443, 462, 466, 473, 477, 496, 508, 514, 525, 539, 542, 564, 576, 637, 668, 681, 715, 746, 774, 965, 994, 1014, 1037, 1045, 1054, 1112, 1122, 1124, 1140, 1145, 1151, 1165, 1168, 1178, 1190, 1196, 1274], "permittivity_that_each_adds": [0.01, 0.0, 0.01, 0.03, 0.01, 0.03, 0.0, 0.01, 0.0, 0.02, 0.12, 0.01, 0.0, 0.12, 0.0, 0.0, 0.0, 0.02, 0.03, 0.35, 0.02, 0.05, 0.0, 0.32, 0.09, 0.19, 0.0, 0.0, 0.01, 0.0, 0.02, 0.02, 0.0, 0.04, 0.03, 0.03, 0.01, 0.03, 0.05, 0.04, 0.18, 0.1, 0.0, 0.05, 0.17, 0.0, 0.11, 0.12, 0.0, 0.04, 0.02, 0.0, 0.01, 0.01, 0.0, 0.01, 0.0, 0.11, 0.29, 0.0, 0.04, 0.15, 0.13, 0.01, 0.01, 0.04, 0.0, 0.01, 0.22, 0.08, 0.02, 0.11, 0.01, 0.0, 0.0], "other_optical_frequencies_cm-1": [], "highest_polar_longitudinal_frequency_cm-1": 1300}, "ground_state": {"method": "r²SCAN", "program": "dft", "energy_above_hull_meV_per_atom": 20, "magnetic_order": "ferromagnetic", "kind_of_order_is_decided_in_this_method": false}, "notes_on_the_results": {"notes": ["Of the 3.77 that the ions add to the mean permittivity, 0.35 comes from the vibration at 277 cm⁻¹ (kinetic energy 51% Cu, 38% O and 11% P) and 0.32 from that at 301 cm⁻¹ (48% Cu and 44% O). The lowest vibration that adds 0.1 or more is at 202 cm⁻¹ (71% O, 14% P and 14% Cu), and adds 0.12. The polar vibrations' mean frequency, weighted by what each adds and taken over inverse squares, is 385 cm⁻¹. That leaves out those under 183 cm⁻¹, which together add only 0.10.", "The lowest optical vibration's kinetic energy is 86% O, and the highest one's 59% O and 41% P.", "Where the gap without exact exchange is narrow or closed, as it is here, HSE06's electronic permittivity can be far off.", "A comparison in PBEsol, with a U of 7 eV on Cu, on the crystal relaxed again, gave no result. In PBEsol+U the least direct gap is only 0.18 eV, under our limit of 0.3 eV, below which the response to a field may not be converged. That relaxation, and any run in PBEsol with phonons or Berry phases, count in this record's times, but not in its values.", "The remaining notes are on the crystal's structure and ground state.", "The magnetic order is undecided, since the lowest states are too close to rank with confidence.", "The gap depends on the order: in r²SCAN and on the same k-points, another state, with opposed spins and no net moment, has a gap that is 0.15 eV wider.", "Without a U, the gap in r²SCAN of a compound with moments on an open d shell can be several times too narrow."]}, "run_times": {"this_property": ["r²SCAN finite-difference Γ-point phonons with their ground state (26 atoms, 75 k-points, spin-polarised): 43 min on 16 vCPUs (Intel Xeon).", "r²SCAN single point with Berry-phase polarisation, 79 runs (26 atoms, 6×6×6 k-mesh, spin-polarised): 38 s to 2.9 min each on 16 vCPUs, summing to 72 min.", "HSE06 single point (26 atoms, 36 k-points, spin-polarised): 67 s on 16 vCPUs (AMD EPYC).", "HSE06 DFPT permittivity and Born charges with their ground state (26 atoms, 36 k-points, further k-points of its own for the field's response, spin-polarised): 20 min on 32 vCPUs (Intel Xeon).", "PBEsol+U single point (26 atoms, 36 k-points, spin-polarised): 27 s on 4 vCPUs (AMD EPYC).", "PBEsol+U single point, 2 runs (26 atoms, 144 k-points, spin-polarised): 21 to 27 s each on 16 vCPUs (AMD EPYC).", "PBEsol+U relaxation (26 atoms, 72 k-points, spin-polarised, 8 steps): 29 s on 16 vCPUs (AMD EPYC).", "PBEsol+U single point with band energies, 3 runs (26 atoms, 144 k-points, spin-polarised): from 38 s (bands at 49 k-points) to 58 s (bands at 114 k-points) on 16 vCPUs (AMD EPYC), summing to 2.3 min.", "Together these used 43 vCPU-hours."]}}